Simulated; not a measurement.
{"series": "The intrinsic stacking fault on (1 1 1) in zinc-blende Cd(1−x)Hg(x)Te", "what_changes": "the composition", "about": "These values are gathered from the members' own records, and the series may have further members that aren't given here. A pair of members is compared in the methods that have both. The methods disagree on it if two put it in opposite orders, each by more than any stated margin, and it's otherwise too close to tell if one is within that margin. Signs are counted likewise. A percentage is null where the mean size is within the margin. Agreement between methods doesn't show that they're right.", "quantities": [{"quantity": "the fault's energy, in mJ/m²", "methods_and_checks": ["r²SCAN relaxed a member in our DFT code, with plane waves and PAW, and any other functional is a single point on that structure, scaled to its own volume but for HSE06 and TASK. The changes from the pure host missed their check against six measured alloys, of Cu, Ag, Ni and Ge. All fell, as measured, but five fell too far, and the median error was 91% (19 mJ/m²). In Cu that can take the energy below zero, where the measured ones stay positive. The one semiconductor was GeSi, whose measured change is within its own error. Real alloys needn't be random."], "members": [{"member": "x = 0", "r2SCAN": 9.0, "HSE06": 9.0, "PBEsol": 11.3, "r2SCAN in VASP": 9.3}, {"member": "x = 0.25", "note": "Its 3 quasirandom cells span 0.0 mJ/m².", "r2SCAN": 12.3, "HSE06": 12.2, "PBEsol": 15.2}, {"member": "x = 0.5", "note": "Its 3 quasirandom cells span 0.0 mJ/m².", "r2SCAN": 16.0, "HSE06": 15.6, "PBEsol": 19.5}], "agreement": {"margin": 3.0, "all methods": {"on_each_member's_sign": {"agree": 3, "disagree": 0}, "on_each_pair's_order": {"agree": 3, "disagree": 0}}, "HSE06 against r2SCAN": {"on_each_member's_sign": {"agree": 3, "disagree": 0}, "on_each_pair's_order": {"agree": 3, "disagree": 0}, "mean_difference": -0.167, "mean_absolute_difference_as_percent_of_the_mean_size": 1.3, "mean_absolute_difference_in_changes_between_members_as_percent_of_their_mean_size": 5.7}, "PBEsol against r2SCAN": {"on_each_member's_sign": {"agree": 3, "disagree": 0}, "on_each_pair's_order": {"agree": 3, "disagree": 0}, "mean_difference": 2.9, "mean_absolute_difference_as_percent_of_the_mean_size": 23.3, "mean_absolute_difference_in_changes_between_members_as_percent_of_their_mean_size": 17.1}}}]}